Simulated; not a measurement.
{"formula": "VTeF2", "space_group": "P2/c", "property": "magnetic ordering temperature, exchange couplings and magnons", "method": {"name": "r²SCAN linear response, with a classical Monte Carlo", "program": "The DFT code and UppASD 6.0.2"}, "notes": ["The spins are turned slightly, with all the electrons free to relax, and the energy is mapped on E = −Σ J e·e over pairs of unit vectors, so a positive J favours parallel spins.", "The response leaves out the U with which the crystal was relaxed.", "The Curie–Weiss temperature is much rougher than an ordering temperature, and can have the wrong sign where couplings compete.", "A coupling's neighbours are the number of such pairs that an atom of its first site has, on average.", "The values leave out spin–orbit coupling.", "The remaining notes are on the crystal's structure and ground state.", "r²SCAN+U+rVV10 can choose the wrong magnetic order, or give one to a crystal that really has none.", "With a U, an order of the d orbitals can distort a crystal far more than it really does."], "caution": "Some of these results are doubtful; see the notes after them.", "structure": {"cell": {"a": 8.211, "b": 3.097, "c": 5.831, "beta": 95.02}, "sites": [["V", "2e", 0, 0.2456, 0.25], ["Te", "2f", 0.5, 0.0088, 0.25], ["F", "4g", 0.1151, 0.2557, 0.9398]], "relaxed_in": "r²SCAN+U+rVV10 (U = 1 eV on V)", "starting_structure": "a calculated one from the Alexandria database"}, "values": {"neel_temperature_K": 63, "mean_field_temperature_K": 151, "curie_weiss_temperature_K": -102, "model_keeps_the_order": true, "magnon_bandwidth_meV": 32, "fastest_magnon_speed_km_per_s": 11, "slowest_magnon_speed_km_per_s": 2.6, "mean_spins_with_what_they_induce_μB": {"V": 2.9}, "chief_couplings": [{"pair": "V–V", "distance_Å": 3.1, "neighbours": 2, "spins": "opposed", "J_meV": -16.4}, {"pair": "V–V", "distance_Å": 3.29, "neighbours": 2, "spins": "opposed", "J_meV": -0.09}, {"pair": "V–V", "distance_Å": 3.31, "neighbours": 2, "spins": "parallel", "J_meV": 2.9}, {"pair": "V–V", "distance_Å": 8.21, "neighbours": 2, "spins": "parallel", "J_meV": 0.29}]}, "ground_state": {"method": "r²SCAN+U+rVV10", "program": "dft", "energy_above_hull_meV_per_atom": 147, "magnetic_order": "antiferromagnetic"}, "notes_on_the_results": {"notes": ["An oxide or a halide without a gap is often a false metal, whose couplings can be far from the real crystal's.", "In this calculation it is a metal.", "All of one atom's couplings add up to: V +39.1 meV. In such a sum each counts as positive where it favours this order. The model fades them out between 12 and 24 Å, and each sum is of the faded ones, though the chief couplings are given whole. In the model, parallel spins lie 33 meV per spin above this order, with the structure held.", "In the model this order is stable against every small turn, so no spiral, canting or other order lies lower.", "In one direction its order has next to no stiffness, since its layers or chains are hardly coupled or since couplings cancel, and a lone layer or chain of such spins never quite orders. So the Monte Carlo's figure is only an estimate: the temperature at which the order spreads across the finite sample that was simulated, or across one of its layers. Whether and where the real crystal orders would depend on its anisotropy and on quantum fluctuations, which are left out.", "The magnons are from linear spin-wave theory without anisotropy. The higher magnons would be broadened by the electrons' spin flips.", "The response is on a k-mesh of 288 points, with a smearing of 0.1 eV.", "A metal's distant couplings converge slowly. In our test on 142 metals of up to 16 atoms, by the force theorem, a k-mesh 1.5 times as fine, with the couplings faded out by 36 Å, changed the mean-field temperature by a median 1%. It changed those stiffnesses and magnon speeds that we would give as values by a median 3%, and one in ten by over 14%, and it reversed the order's stability against small turns in 9 of the metals.", "The remaining notes are on the crystal's structure and ground state.", "The crystal's relaxation began in space group R-3m with 4 atoms in the primitive cell, and didn't keep that symmetry.", "The crystal comes out as a metal with its U, which suits insulators: a U favours moments, and an order of charges or orbitals that would open a gap can be missed."]}, "run_times": {"this_property": ["r²SCAN single point (16 atoms, 60 k-points, spin-polarised, light settings): 16 s on 16 vCPUs (AMD EPYC).", "r²SCAN single point with exchange couplings (16 atoms, 288 k-points, spin-polarised): 8.3 min on 16 vCPUs (Intel Xeon).", "UppASD, classical Heisenberg Monte Carlo temperature scan with the model's ground state and spin waves (4 spins and 1,548 couplings per cell, supercells of some thousands of spins): 8.7 min on 2 vCPUs (AMD EPYC).", "Together these used 2.6 vCPU-hours."]}}